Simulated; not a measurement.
{"formula": "Mg2Co5SnB2", "space_group": "P4/mbm", "property": "Bader charges", "method": {"name": "r²SCAN, with Bader's analysis of the density", "program": "our DFT code", "known_error": "In our tests on over 100 crystals, our DFT code's and VASP's mean charges of an element differed by 0.01 e in the median, and by about 0.3 e at most, in perchlorates, where our DFT code's match a calculation with all the electrons."}, "notes": ["Sites are numbered by element in the order of the structure's list, and are given only where an element's atoms differ by 0.05 e or more.", "A Bader charge is not an oxidation state: in a salt it's usually smaller, and in an alloy it also counts how the atoms share the space.", "Our own script averages the atoms' charges, and gives any maximum of the density on a bond between two like atoms of a non-metal or metalloid to those atoms.", "Electrons between the atoms, as in an electride, count as an atom's unless the density has a maximum there.", "The values leave out spin–orbit coupling.", "The remaining notes are on the crystal's structure and ground state.", "r²SCAN puts the magnetic metals Cr, Fe and Co too low in energy beside many of their compounds, so one that has been made can seem unstable, most of all where that element is among its competing phases.", "r²SCAN can give a metal moments that are too large, or that the real one lacks, and can choose the wrong order."], "values": {"mean_charges_e": {"Mg": 1.62, "Co": -0.45, "Sn": 0.02, "B": -0.52}, "charges_of_unlike_sites_e": {"Co1": -0.33, "Co2": -0.47}, "mean_basin_volumes_Å3": {"Mg": 5.2, "Co": 13.8, "Sn": 17.6, "B": 8.7}}, "structure": {"cell": {"a": 8.881, "c": 2.893}, "sites": [["Mg", "4g", 0.1763, 0.6763, 0], ["Co", "2c", 0, 0.5, 0.5], ["Co", "8j", 0.0704, 0.2297, 0.5], ["Sn", "2a", 0, 0, 0], ["B", "4g", 0.3814, 0.8814, 0]], "relaxed_in": "r²SCAN", "starting_structure": "a calculated one from the Alexandria database"}, "ground_state": {"method": "r²SCAN", "program": "our DFT code", "energy_above_hull_meV_per_atom": 80, "magnetic_order": "ferrimagnetic", "kind_of_order_is_decided_in_this_method": false}, "run_times": {"this_property": ["Our DFT code, r²SCAN single point with Bader charges (20 atoms, 384 k-points, spin-polarised): 4.1 min on 16 vCPUs (AMD EPYC)."]}}